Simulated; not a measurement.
{"material": "amorphous Ta₀.₇Zn₀.₃O₁.₄₉N₀.₃₇ on GaN", "family": "amorphous insulators on GaN and silicon carbide", "design": {"channel": "GaN", "host": "Ta", "guest": "Zn", "share": 0.3, "nitrogen": 0.2}, "what": "one periodic stack of amorphous Ta₀.₇Zn₀.₃O₁.₄₉N₀.₃₇ and GaN(0001), with two interfaces", "formula": "Ga120Ta28Zn12H18N136O67", "method": "Quenched from the melt with the learned potential PET-MAD, and partly relaxed in r²SCAN with the channel's inner planes held. The barriers use this stack's line-up, HSE06 edges for the channel, and dielectric-dependent PBE0 edges for the vibrating glass. The channel is two mirrored halves, whose backs are capped with hydrogen and face each other across a gap.", "check_against_measurements": {"summary": "Barriers for holes were compared with 18 photoemission values from three groups, mostly of simple oxides on GaN. A change of insulator within one group's values was 0.63 eV off, against 1.03 eV for predicting no change, but among the metal oxides alone it was hardly better than predicting no change. Barriers for electrons failed the same check (1.6 eV off, no better than no change), and oxynitrides, the interface's own dipole and the other properties are unchecked.", "properties": {"barrier for holes": {"bar": "missed, with an error in a change of 0.63 eV, where 0.5 was allowed and predicting no change gives 1.03", "least_change_taken_as_resolved": "0.65 eV"}}, "failed": {"barrier for electrons": "an error in a change of 1.63 eV, against a bar of 0.50 and 1.60 for predicting no change"}}, "known_limit": "Against 12 measured cases on GaN and SiC, ten of this method's conduction edges were within about 0.8 eV, as often high as low. MgO's was about 3 eV too low, and that of an oxide of Al and Ti 1.5 eV too high. So a change in the barrier for electrons between insulators was no better than predicting none.", "caveats": ["By our own rule, a cell is partly crystallised if its cations' strongest Bragg peak is over half a perfect crystal's. Glassy ones have 0.15 to 0.4 of it, and some lie between.", "The hybrid's gaps of these glasses can miss those of real films by about 2 eV either way. Silica's is 9.9 eV against a measured 8.9 (Afanas'ev and Stesmans, 2000), and MgO's barriers on GaN are 2.3 eV for holes and 0.1 for electrons, against a measured 1.2 and 2.8 (Supardan and colleagues, 2019)."], "against_photoemission": "This very pair wasn't compared. In the check's Ta₂O₅ on GaN, the insulator's conduction edge over the channel's valence edge is 0.78 eV above one group's measured value, and the barrier for holes is 0.44 eV above one group's measured value. Nitrogen moves the valence edge, and this design may miss by another amount.", "quench_ps": 13.8, "partly_crystallised": false, "strongest_bragg_peak_of_the_cations": 0.3, "barriers_ev": {"electrons": 0.993, "holes": 0.184}, "r2scan_gap_at_one_k_point_ev": 2.075, "largest_force_left_ev_angstrom": 0.11, "structure_from_learned_potential": {"lattice_angstrom": [[9.567, 5.524, 0.0], [-9.567, 5.524, 0.0], [0.0, 0.0, 46.775]], "sites_fractional": [["Ga", 0.0047, 0.5038, 0.6003], ["Ga", 0.1678, 0.836, 0.5995], ["Ga", 0.0083, 0.0067, 0.5956], ["Ga", 0.1706, 0.3395, 0.5996], ["Ga", 0.3366, 0.6738, 0.5992], ["Ga", 0.3358, 0.1735, 0.6003], ["Ga", 0.5034, 0.5028, 0.599], ["Ga", 0.6697, 0.837, 0.5997], ["Ga", 0.5007, 0.0064, 0.6008], ["Ga", 0.6678, 0.3351, 0.6014], ["Ga", 0.8374, 0.6732, 0.5981], ["Ga", 0.8386, 0.1673, 0.6019], ["N", 0.1679, 0.6701, 0.5855], ["N", 0.3343, 0.0053, 0.5864], ["N", 0.1747, 0.1774, 0.5844], ["N", 0.3373, 0.5064, 0.5861], ["N", 0.5031, 0.8403, 0.5863], ["N", 0.5051, 0.3374, 0.5858], ["N", 0.6689, 0.6698, 0.5859], ["N", 0.8365, 0.003, 0.5857], ["N", 0.6726, 0.1697, 0.5875], ["N", 0.8358, 0.5027, 0.5878], ["N", 0.0036, 0.836, 0.5843], ["N", 0.0004, 0.3346, 0.5867], ["Ga", 0.1667, 0.6671, 0.5442], ["Ga", 0.3336, 0.0009, 0.5447], ["Ga", 0.1689, 0.169, 0.5435], ["Ga", 0.3337, 0.5007, 0.5444], ["Ga", 0.5003, 0.8345, 0.5446], ["Ga", 0.5007, 0.3336, 0.5444], ["Ga", 0.6667, 0.6671, 0.5442], ["Ga", 0.833, 0.0007, 0.5442], ["Ga", 0.6678, 0.1669, 0.5452], ["Ga", 0.8335, 0.4997, 0.545], ["Ga", 0.0009, 0.8334, 0.5433], ["Ga", 0.9996, 0.3328, 0.5448], ["N", 0.0, 0.5, 0.5306], ["N", 0.1667, 0.8333, 0.5306], ["N", 0.0, 0.0, 0.5306], ["N", 0.1667, 0.3333, 0.5306], ["N", 0.3333, 0.6667, 0.5306], ["N", 0.3333, 0.1667, 0.5306], ["N", 0.5, 0.5, 0.5306], ["N", 0.6667, 0.8333, 0.5306], ["N", 0.5, 0.0, 0.5306], ["N", 0.6667, 0.3333, 0.5306], ["N", 0.8333, 0.6667, 0.5306], ["N", 0.8333, 0.1667, 0.5306], ["Ga", 0.0, 0.5, 0.4888], ["Ga", 0.1667, 0.8333, 0.4888], ["Ga", 0.0, 0.0, 0.4888], ["Ga", 0.1667, 0.3333, 0.4888], ["Ga", 0.3333, 0.6667, 0.4888], ["Ga", 0.3333, 0.1667, 0.4888], ["Ga", 0.5, 0.5, 0.4888], ["Ga", 0.6667, 0.8333, 0.4888], ["Ga", 0.5, 0.0, 0.4888], ["Ga", 0.6667, 0.3333, 0.4888], ["Ga", 0.8333, 0.6667, 0.4888], ["Ga", 0.8333, 0.1667, 0.4888], ["N", 0.1667, 0.6667, 0.4751], ["N", 0.3333, 1.0, 0.4751], ["N", 0.1667, 0.1667, 0.4751], ["N", 0.3333, 0.5, 0.4751], ["N", 0.5, 0.8333, 0.4751], ["N", 0.5, 0.3333, 0.4751], ["N", 0.6667, 0.6667, 0.4751], ["N", 0.8333, 1.0, 0.4751], ["N", 0.6667, 0.1667, 0.4751], ["N", 0.8333, 0.5, 0.4751], ["N", 0.0, 0.8333, 0.4751], ["N", 1.0, 0.3333, 0.4751], ["Ga", 0.1667, 0.6667, 0.4333], ["Ga", 0.3333, 1.0, 0.4333], ["Ga", 0.1667, 0.1667, 0.4333], ["Ga", 0.3333, 0.5, 0.4333], ["Ga", 0.5, 0.8333, 0.4333], ["Ga", 0.5, 0.3333, 0.4333], ["Ga", 0.6667, 0.6667, 0.4333], ["Ga", 0.8333, 1.0, 0.4333], ["Ga", 0.6667, 0.1667, 0.4333], ["Ga", 0.8333, 0.5, 0.4333], ["Ga", 0.0, 0.8333, 0.4333], ["Ga", 1.0, 0.3333, 0.4333], ["N", 0.0, 0.5, 0.4196], ["N", 0.1667, 0.8333, 0.4196], ["N", 0.0, 0.0, 0.4196], ["N", 0.1667, 0.3333, 0.4196], ["N", 0.3333, 0.6667, 0.4196], ["N", 0.3333, 0.1667, 0.4196], ["N", 0.5, 0.5, 0.4196], ["N", 0.6667, 0.8333, 0.4196], ["N", 0.5, 0.0, 0.4196], ["N", 0.6667, 0.3333, 0.4196], ["N", 0.8333, 0.6667, 0.4196], ["N", 0.8333, 0.1667, 0.4196], ["Ga", 0.0, 0.5, 0.3777], ["Ga", 0.1667, 0.8333, 0.3777], ["Ga", 0.0, 0.0, 0.3777], ["Ga", 0.1667, 0.3333, 0.3777], ["Ga", 0.3333, 0.6667, 0.3777], ["Ga", 0.3333, 0.1667, 0.3777], ["Ga", 0.5, 0.5, 0.3777], ["Ga", 0.6667, 0.8333, 0.3777], ["Ga", 0.5, 0.0, 0.3777], ["Ga", 0.6667, 0.3333, 0.3777], ["Ga", 0.8333, 0.6667, 0.3777], ["Ga", 0.8333, 0.1667, 0.3777], ["N", 0.1667, 0.6667, 0.3641], ["N", 0.3333, 1.0, 0.3641], ["N", 0.1667, 0.1667, 0.3641], ["N", 0.3333, 0.5, 0.3641], ["N", 0.5, 0.8333, 0.3641], ["N", 0.5, 0.3333, 0.3641], ["N", 0.6667, 0.6667, 0.3641], ["N", 0.8333, 1.0, 0.3641], ["N", 0.6667, 0.1667, 0.3641], ["N", 0.8333, 0.5, 0.3641], ["N", 0.0, 0.8333, 0.3641], ["N", 1.0, 0.3333, 0.3641], ["H", 0.3333, 1.0, 0.3423], ["H", 0.1667, 0.1667, 0.3423], ["H", 0.3333, 0.5, 0.3423], ["H", 0.5, 0.8333, 0.3423], ["H", 0.6667, 0.6667, 0.3423], ["H", 0.6667, 0.1667, 0.3423], ["H", 0.8333, 0.5, 0.3423], ["H", 0.0, 0.8333, 0.3423], ["H", 1.0, 0.3333, 0.3423], ["Ga", 0.0041, 0.5005, 0.0005], ["Ga", 0.1601, 0.8306, 0.9994], ["Ga", 0.9945, 0.0003, 0.9998], ["Ga", 0.172, 0.3368, 0.9982], ["Ga", 0.3353, 0.6746, 0.9993], ["Ga", 0.3264, 0.1642, 0.0015], ["Ga", 0.4971, 0.504, 0.0022], ["Ga", 0.664, 0.837, 0.0002], ["Ga", 0.4977, 0.0001, 0.0], ["Ga", 0.6649, 0.3355, 0.0061], ["Ga", 0.8307, 0.6721, 0.9958], ["Ga", 0.8351, 0.1698, 0.0009], ["N", 0.1656, 0.669, 0.0146], ["N", 0.3295, 0.9985, 0.0133], ["N", 0.1613, 0.1668, 0.014], ["N", 0.3317, 0.5055, 0.014], ["N", 0.5005, 0.8375, 0.0148], ["N", 0.4966, 0.3336, 0.0139], ["N", 0.667, 0.6691, 0.0135], ["N", 0.8298, 0.0016, 0.0146], ["N", 0.6664, 0.1694, 0.0137], ["N", 0.8338, 0.5043, 0.0115], ["N", 0.9944, 0.8326, 0.013], ["N", 0.0035, 0.334, 0.0133], ["Ga", 0.1676, 0.6677, 0.0556], ["Ga", 0.3324, 0.9988, 0.0552], ["Ga", 0.1649, 0.1667, 0.0555], ["Ga", 0.3321, 0.5009, 0.0555], ["Ga", 0.5, 0.8331, 0.0557], ["Ga", 0.4982, 0.3332, 0.0565], ["Ga", 0.668, 0.6679, 0.0552], ["Ga", 0.8329, 0.9996, 0.0557], ["Ga", 0.6666, 0.1652, 0.0562], ["Ga", 0.8357, 0.5032, 0.0553], ["Ga", 0.9993, 0.8332, 0.0548], ["Ga", 0.0015, 0.3335, 0.0552], ["N", 0.0, 0.5, 0.0692], ["N", 0.1667, 0.8333, 0.0692], ["N", 0.0, 0.0, 0.0692], ["N", 0.1667, 0.3333, 0.0692], ["N", 0.3333, 0.6667, 0.0692], ["N", 0.3333, 0.1667, 0.0692], ["N", 0.5, 0.5, 0.0692], ["N", 0.6667, 0.8333, 0.0692], ["N", 0.5, 0.0, 0.0692], ["N", 0.6667, 0.3333, 0.0692], ["N", 0.8333, 0.6667, 0.0692], ["N", 0.8333, 0.1667, 0.0692], ["Ga", 0.0, 0.5, 0.111], ["Ga", 0.1667, 0.8333, 0.111], ["Ga", 0.0, 0.0, 0.111], ["Ga", 0.1667, 0.3333, 0.111], ["Ga", 0.3333, 0.6667, 0.111], ["Ga", 0.3333, 0.1667, 0.111], ["Ga", 0.5, 0.5, 0.111], ["Ga", 0.6667, 0.8333, 0.111], ["Ga", 0.5, 0.0, 0.111], ["Ga", 0.6667, 0.3333, 0.111], ["Ga", 0.8333, 0.6667, 0.111], ["Ga", 0.8333, 0.1667, 0.111], ["N", 0.1667, 0.6667, 0.1247], ["N", 0.3333, 1.0, 0.1247], ["N", 0.1667, 0.1667, 0.1247], ["N", 0.3333, 0.5, 0.1247], ["N", 0.5, 0.8333, 0.1247], ["N", 0.5, 0.3333, 0.1247], ["N", 0.6667, 0.6667, 0.1247], ["N", 0.8333, 1.0, 0.1247], ["N", 0.6667, 0.1667, 0.1247], ["N", 0.8333, 0.5, 0.1247], ["N", 0.0, 0.8333, 0.1247], ["N", 1.0, 0.3333, 0.1247], ["Ga", 0.1667, 0.6667, 0.1666], ["Ga", 0.3333, 1.0, 0.1666], ["Ga", 0.1667, 0.1667, 0.1666], ["Ga", 0.3333, 0.5, 0.1666], ["Ga", 0.5, 0.8333, 0.1666], ["Ga", 0.5, 0.3333, 0.1666], ["Ga", 0.6667, 0.6667, 0.1666], ["Ga", 0.8333, 1.0, 0.1666], ["Ga", 0.6667, 0.1667, 0.1666], ["Ga", 0.8333, 0.5, 0.1666], ["Ga", 0.0, 0.8333, 0.1666], ["Ga", 1.0, 0.3333, 0.1666], ["N", 0.0, 0.5, 0.1803], ["N", 0.1667, 0.8333, 0.1803], ["N", 0.0, 0.0, 0.1803], ["N", 0.1667, 0.3333, 0.1803], ["N", 0.3333, 0.6667, 0.1803], ["N", 0.3333, 0.1667, 0.1803], ["N", 0.5, 0.5, 0.1803], ["N", 0.6667, 0.8333, 0.1803], ["N", 0.5, 0.0, 0.1803], ["N", 0.6667, 0.3333, 0.1803], ["N", 0.8333, 0.6667, 0.1803], ["N", 0.8333, 0.1667, 0.1803], ["Ga", 0.0, 0.5, 0.2221], ["Ga", 0.1667, 0.8333, 0.2221], ["Ga", 0.0, 0.0, 0.2221], ["Ga", 0.1667, 0.3333, 0.2221], ["Ga", 0.3333, 0.6667, 0.2221], ["Ga", 0.3333, 0.1667, 0.2221], ["Ga", 0.5, 0.5, 0.2221], ["Ga", 0.6667, 0.8333, 0.2221], ["Ga", 0.5, 0.0, 0.2221], ["Ga", 0.6667, 0.3333, 0.2221], ["Ga", 0.8333, 0.6667, 0.2221], ["Ga", 0.8333, 0.1667, 0.2221], ["N", 0.1667, 0.6667, 0.2358], ["N", 0.3333, 1.0, 0.2358], ["N", 0.1667, 0.1667, 0.2358], ["N", 0.3333, 0.5, 0.2358], ["N", 0.5, 0.8333, 0.2358], ["N", 0.5, 0.3333, 0.2358], ["N", 0.6667, 0.6667, 0.2358], ["N", 0.8333, 1.0, 0.2358], ["N", 0.6667, 0.1667, 0.2358], ["N", 0.8333, 0.5, 0.2358], ["N", 0.0, 0.8333, 0.2358], ["N", 1.0, 0.3333, 0.2358], ["H", 0.3333, 1.0, 0.2576], ["H", 0.1667, 0.1667, 0.2576], ["H", 0.3333, 0.5, 0.2576], ["H", 0.5, 0.8333, 0.2576], ["H", 0.6667, 0.6667, 0.2576], ["H", 0.6667, 0.1667, 0.2576], ["H", 0.8333, 0.5, 0.2576], ["H", 0.0, 0.8333, 0.2576], ["H", 1.0, 0.3333, 0.2576], ["O", 0.3183, 0.6827, 0.6385], ["O", 0.7771, 0.5438, 0.8977], ["O", 0.4577, 0.31, 0.6888], ["Ta", 0.1821, 0.528, 0.6625], ["N", 0.5043, 0.3026, 0.8695], ["N", 0.1596, 0.0248, 0.7393], ["Zn", 0.6499, 0.675, 0.6575], ["Ta", 0.6243, 0.6669, 0.9387], ["N", 0.1815, 0.2136, 0.6892], ["Ta", 0.3456, 0.361, 0.6631], ["Zn", 0.9961, 0.0193, 0.7192], ["N", 0.1337, 0.8119, 0.9584], ["Ta", 0.83, 0.0231, 0.9399], ["Ta", 0.135, 0.3801, 0.7292], ["N", 0.3444, 0.7165, 0.9601], ["O", 0.5439, 0.5997, 0.855], ["O", 0.3076, 0.1641, 0.9627], ["Ta", 0.5143, 0.1959, 0.9015], ["Zn", 0.5513, 0.099, 0.7336], ["Ta", 0.9104, 0.7232, 0.9197], ["N", 0.0524, 0.0296, 0.6348], ["O", 0.7322, 0.6629, 0.6917], ["O", 0.0253, 0.7504, 0.7506], ["Ta", 0.6074, 0.4939, 0.8756], ["O", 0.0677, 0.1985, 0.8574], ["Ta", 0.1207, 0.1153, 0.8904], ["O", 0.4514, 0.9954, 0.9043], ["N", 0.7291, 0.4209, 0.7864], ["O", 0.6663, 0.8347, 0.6388], ["O", 0.5327, 0.6513, 0.795], ["O", 0.6498, 0.3106, 0.6405], ["Zn", 0.6844, 0.0956, 0.8703], ["O", 0.6709, 0.5982, 0.7481], ["Ta", 0.1124, 0.258, 0.8202], ["O", 0.6213, 0.1687, 0.6953], ["O", 0.8089, 0.489, 0.7254], ["O", 0.1693, 0.041, 0.8577], ["O", 0.739, 0.9435, 0.7793], ["O", 0.9616, 0.1618, 0.734], ["O", 0.9287, 0.9695, 0.6814], ["O", 0.8542, 0.1411, 0.6426], ["O", 0.9639, 0.9925, 0.9609], ["O", 0.3367, 0.6788, 0.8512], ["O", 0.0456, 0.9127, 0.9086], ["O", 0.0401, 0.5067, 0.9621], ["Zn", 0.8708, 0.4344, 0.8928], ["Zn", 0.8491, 0.3897, 0.7531], ["Ta", 0.1633, 0.67, 0.9423], ["N", 0.71, 0.168, 0.7638], ["O", 0.2688, 0.229, 0.8149], ["O", 0.2301, 0.3493, 0.9606], ["Zn", 0.6086, 0.4057, 0.7504], ["O", 0.0649, 0.3972, 0.6934], ["Ta", 0.0232, 0.1467, 0.6591], ["O", 0.7053, 0.1896, 0.8327], ["N", 0.6561, 0.8405, 0.9589], ["O", 0.3827, 0.8909, 0.7367], ["O", 0.5082, 0.7161, 0.9145], ["O", 0.0129, 0.6238, 0.9128], ["O", 0.0173, 0.0701, 0.7848], ["O", 0.2273, 0.3009, 0.9055], ["Ta", 0.8694, 0.128, 0.7704], ["Ta", 0.4878, 0.8683, 0.9343], ["O", 0.6774, 0.988, 0.9144], ["O", 0.4575, 0.1479, 0.8012], ["Ta", 0.672, 0.7485, 0.7701], ["O", 0.1665, 0.7528, 0.8567], ["N", 0.2019, 0.4543, 0.8212], ["O", 0.5612, 0.7681, 0.7387], ["O", 0.0344, 0.5017, 0.6393], ["Ta", 0.3227, 0.8726, 0.6642], ["O", 0.8625, 0.8497, 0.7417], ["Zn", 0.6436, 0.9777, 0.6565], ["O", 0.5095, 0.4915, 0.9111], ["Zn", 0.4052, 0.5727, 0.826], ["N", 0.49, 0.0138, 0.6418], ["N", 0.1571, 0.8379, 0.6405], ["O", 0.5044, 0.5051, 0.6389], ["Zn", 0.5876, 0.7636, 0.8768], ["N", 0.3255, 0.0105, 0.688], ["O", 0.3905, 0.0117, 0.8504], ["Ta", 0.5167, 0.1864, 0.6667], ["N", 0.1739, 0.3426, 0.6409], ["O", 0.5001, 0.5027, 0.9623], ["O", 0.2973, 0.7558, 0.9084], ["O", 0.2311, 0.6942, 0.6891], ["O", 0.0077, 0.4515, 0.8661], ["Ta", 0.6489, 0.224, 0.7991], ["O", 0.5559, 0.9041, 0.8618], ["Ta", 0.8441, 0.6737, 0.7212], ["Zn", 0.2046, 0.9893, 0.9413], ["O", 0.2968, 0.1316, 0.9104], ["O", 0.7534, 0.5451, 0.8432], ["O", 0.013, 0.7841, 0.6955], ["O", 0.708, 0.2466, 0.8949], ["O", 0.2682, 0.5711, 0.7343], ["O", 0.9507, 0.0863, 0.9071], ["O", 0.9373, 0.2308, 0.8045], ["Ta", 0.0234, 0.899, 0.7734], ["O", 0.5117, 0.0069, 0.9612], ["O", 0.8526, 0.7147, 0.6377], ["O", 0.3616, 0.2144, 0.6391], ["O", 0.5342, 0.2961, 0.9339], ["N", 0.8479, 0.7536, 0.7938], ["O", 0.4951, 0.854, 0.6856], ["Ta", 0.2981, 0.1915, 0.7211], ["O", 0.2668, 0.321, 0.7423], ["O", 0.7554, 0.7539, 0.9054], ["N", 0.8052, 0.6746, 0.9548], ["O", 0.0146, 0.592, 0.8119], ["O", 0.1672, 0.9327, 0.8013], ["O", 0.0171, 0.3849, 0.7568], ["Ta", 0.4074, 0.7526, 0.7193], ["Ta", 0.354, 0.3256, 0.9367], ["Ta", 0.3567, 0.847, 0.8705], ["O", 0.3467, 0.5168, 0.6816], ["Ta", 0.8417, 0.5886, 0.809], ["O", 0.8416, 0.1676, 0.9614], ["Zn", 0.1951, 0.8759, 0.7231], ["Ta", 0.0046, 0.8539, 0.6578], ["O", 0.4693, 0.2242, 0.7411], ["Ta", 0.2896, 0.0727, 0.8262], ["Ta", 0.13, 0.5729, 0.8407]]}, "structure_after_r2scan": {"lattice_angstrom": [[9.567, 5.524, 0.0], [-9.567, 5.524, 0.0], [0.0, 0.0, 46.775]], "sites_fractional": [["Ga", 0.0018, 0.4993, 0.5998], ["Ga", 0.166, 0.8317, 0.5992], ["Ga", 0.0068, 0.003, 0.5961], ["Ga", 0.1691, 0.3346, 0.5999], ["Ga", 0.3331, 0.6677, 0.5994], ["Ga", 0.3339, 0.1697, 0.6006], ["Ga", 0.5002, 0.4981, 0.5991], ["Ga", 0.6676, 0.8335, 0.5998], ["Ga", 0.497, 0.0009, 0.6007], ["Ga", 0.6659, 0.3301, 0.6015], ["Ga", 0.8346, 0.669, 0.5974], ["Ga", 0.8374, 0.1634, 0.602], ["N", 0.1656, 0.6657, 0.5854], ["N", 0.332, 0.002, 0.5863], ["N", 0.1731, 0.1733, 0.5845], ["N", 0.335, 0.5018, 0.586], ["N", 0.5001, 0.8353, 0.5865], ["N", 0.5035, 0.3335, 0.586], ["N", 0.6659, 0.666, 0.5859], ["N", 0.835, 0.9991, 0.5858], ["N", 0.6703, 0.165, 0.5877], ["N", 0.833, 0.4984, 0.5876], ["N", 0.0017, 0.8326, 0.5843], ["N", 0.9994, 0.3308, 0.5866], ["Ga", 0.1665, 0.6666, 0.5442], ["Ga", 0.3332, 0.0007, 0.5447], ["Ga", 0.1688, 0.1686, 0.5437], ["Ga", 0.3333, 0.5001, 0.5444], ["Ga", 0.4998, 0.8338, 0.5447], ["Ga", 0.5005, 0.3331, 0.5446], ["Ga", 0.666, 0.6667, 0.5442], ["Ga", 0.833, 0.0003, 0.5443], ["Ga", 0.6675, 0.1663, 0.5454], ["Ga", 0.833, 0.4989, 0.5449], ["Ga", 0.0008, 0.8333, 0.5434], ["Ga", 0.9997, 0.3323, 0.5448], ["N", 0.0, 0.5, 0.5306], ["N", 0.1667, 0.8333, 0.5306], ["N", 0.0, 0.0, 0.5306], ["N", 0.1667, 0.3333, 0.5306], ["N", 0.3333, 0.6667, 0.5306], ["N", 0.3333, 0.1667, 0.5306], ["N", 0.5, 0.5, 0.5306], ["N", 0.6667, 0.8333, 0.5306], ["N", 0.5, 0.0, 0.5306], ["N", 0.6667, 0.3333, 0.5306], ["N", 0.8333, 0.6667, 0.5306], ["N", 0.8333, 0.1667, 0.5306], ["Ga", 0.0, 0.5, 0.4888], ["Ga", 0.1667, 0.8333, 0.4888], ["Ga", 0.0, 0.0, 0.4888], ["Ga", 0.1667, 0.3333, 0.4888], ["Ga", 0.3333, 0.6667, 0.4888], ["Ga", 0.3333, 0.1667, 0.4888], ["Ga", 0.5, 0.5, 0.4888], ["Ga", 0.6667, 0.8333, 0.4888], ["Ga", 0.5, 0.0, 0.4888], ["Ga", 0.6667, 0.3333, 0.4888], ["Ga", 0.8333, 0.6667, 0.4888], ["Ga", 0.8333, 0.1667, 0.4888], ["N", 0.1667, 0.6667, 0.4751], ["N", 0.3333, 1.0, 0.4751], ["N", 0.1667, 0.1667, 0.4751], ["N", 0.3333, 0.5, 0.4751], ["N", 0.5, 0.8333, 0.4751], ["N", 0.5, 0.3333, 0.4751], ["N", 0.6667, 0.6667, 0.4751], ["N", 0.8333, 1.0, 0.4751], ["N", 0.6667, 0.1667, 0.4751], ["N", 0.8333, 0.5, 0.4751], ["N", 0.0, 0.8333, 0.4751], ["N", 1.0, 0.3333, 0.4751], ["Ga", 0.1667, 0.6667, 0.4333], ["Ga", 0.3333, 1.0, 0.4333], ["Ga", 0.1667, 0.1667, 0.4333], ["Ga", 0.3333, 0.5, 0.4333], ["Ga", 0.5, 0.8333, 0.4333], ["Ga", 0.5, 0.3333, 0.4333], ["Ga", 0.6667, 0.6667, 0.4333], ["Ga", 0.8333, 1.0, 0.4333], ["Ga", 0.6667, 0.1667, 0.4333], ["Ga", 0.8333, 0.5, 0.4333], ["Ga", 0.0, 0.8333, 0.4333], ["Ga", 1.0, 0.3333, 0.4333], ["N", 0.0, 0.5, 0.4196], ["N", 0.1667, 0.8333, 0.4196], ["N", 0.0, 0.0, 0.4196], ["N", 0.1667, 0.3333, 0.4196], ["N", 0.3333, 0.6667, 0.4196], ["N", 0.3333, 0.1667, 0.4196], ["N", 0.5, 0.5, 0.4196], ["N", 0.6667, 0.8333, 0.4196], ["N", 0.5, 0.0, 0.4196], ["N", 0.6667, 0.3333, 0.4196], ["N", 0.8333, 0.6667, 0.4196], ["N", 0.8333, 0.1667, 0.4196], ["Ga", 0.0, 0.5, 0.3777], ["Ga", 0.1667, 0.8333, 0.3777], ["Ga", 0.0, 0.0, 0.3777], ["Ga", 0.1667, 0.3333, 0.3777], ["Ga", 0.3333, 0.6667, 0.3777], ["Ga", 0.3333, 0.1667, 0.3777], ["Ga", 0.5, 0.5, 0.3777], ["Ga", 0.6667, 0.8333, 0.3777], ["Ga", 0.5, 0.0, 0.3777], ["Ga", 0.6667, 0.3333, 0.3777], ["Ga", 0.8333, 0.6667, 0.3777], ["Ga", 0.8333, 0.1667, 0.3777], ["N", 0.1667, 0.6667, 0.3641], ["N", 0.3333, 1.0, 0.3641], ["N", 0.1667, 0.1667, 0.3641], ["N", 0.3333, 0.5, 0.3641], ["N", 0.5, 0.8333, 0.3641], ["N", 0.5, 0.3333, 0.3641], ["N", 0.6667, 0.6667, 0.3641], ["N", 0.8333, 1.0, 0.3641], ["N", 0.6667, 0.1667, 0.3641], ["N", 0.8333, 0.5, 0.3641], ["N", 0.0, 0.8333, 0.3641], ["N", 1.0, 0.3333, 0.3641], ["H", 0.3333, 1.0, 0.3423], ["H", 0.1667, 0.1667, 0.3423], ["H", 0.3333, 0.5, 0.3423], ["H", 0.5, 0.8333, 0.3423], ["H", 0.6667, 0.6667, 0.3423], ["H", 0.6667, 0.1667, 0.3423], ["H", 0.8333, 0.5, 0.3423], ["H", 0.0, 0.8333, 0.3423], ["H", 1.0, 0.3333, 0.3423], ["Ga", 0.0054, 0.498, 0.0007], ["Ga", 0.1606, 0.8277, 0.9994], ["Ga", 0.9955, 0.9985, 0.0002], ["Ga", 0.1729, 0.3347, 0.9982], ["Ga", 0.3362, 0.6722, 0.9992], ["Ga", 0.3269, 0.1617, 0.0014], ["Ga", 0.4977, 0.5016, 0.0023], ["Ga", 0.6644, 0.8341, 1.0], ["Ga", 0.4984, 0.9977, 0.9998], ["Ga", 0.6655, 0.3338, 0.0055], ["Ga", 0.8314, 0.6698, 0.9955], ["Ga", 0.8359, 0.1676, 0.0009], ["N", 0.1668, 0.6668, 0.0147], ["N", 0.3306, 0.9964, 0.0133], ["N", 0.1625, 0.1652, 0.0142], ["N", 0.3325, 0.5032, 0.014], ["N", 0.5015, 0.8357, 0.0148], ["N", 0.4972, 0.3314, 0.0139], ["N", 0.668, 0.6669, 0.0135], ["N", 0.8301, 0.9994, 0.0146], ["N", 0.667, 0.1677, 0.0135], ["N", 0.835, 0.5024, 0.0115], ["N", 0.9951, 0.8304, 0.0131], ["N", 0.0041, 0.3314, 0.0135], ["Ga", 0.1678, 0.6676, 0.0556], ["Ga", 0.3325, 0.9985, 0.0551], ["Ga", 0.165, 0.1666, 0.0554], ["Ga", 0.3321, 0.5008, 0.0554], ["Ga", 0.5001, 0.833, 0.0556], ["Ga", 0.4983, 0.333, 0.0563], ["Ga", 0.6681, 0.6678, 0.0551], ["Ga", 0.8328, 0.9993, 0.0556], ["Ga", 0.6666, 0.165, 0.0559], ["Ga", 0.8356, 0.5031, 0.0551], ["Ga", 0.9992, 0.8328, 0.0547], ["Ga", 0.0016, 0.333, 0.0552], ["N", 0.0, 0.5, 0.0692], ["N", 0.1667, 0.8333, 0.0692], ["N", 0.0, 0.0, 0.0692], ["N", 0.1667, 0.3333, 0.0692], ["N", 0.3333, 0.6667, 0.0692], ["N", 0.3333, 0.1667, 0.0692], ["N", 0.5, 0.5, 0.0692], ["N", 0.6667, 0.8333, 0.0692], ["N", 0.5, 0.0, 0.0692], ["N", 0.6667, 0.3333, 0.0692], ["N", 0.8333, 0.6667, 0.0692], ["N", 0.8333, 0.1667, 0.0692], ["Ga", 0.0, 0.5, 0.111], ["Ga", 0.1667, 0.8333, 0.111], ["Ga", 0.0, 0.0, 0.111], ["Ga", 0.1667, 0.3333, 0.111], ["Ga", 0.3333, 0.6667, 0.111], ["Ga", 0.3333, 0.1667, 0.111], ["Ga", 0.5, 0.5, 0.111], ["Ga", 0.6667, 0.8333, 0.111], ["Ga", 0.5, 0.0, 0.111], ["Ga", 0.6667, 0.3333, 0.111], ["Ga", 0.8333, 0.6667, 0.111], ["Ga", 0.8333, 0.1667, 0.111], ["N", 0.1667, 0.6667, 0.1247], ["N", 0.3333, 1.0, 0.1247], ["N", 0.1667, 0.1667, 0.1247], ["N", 0.3333, 0.5, 0.1247], ["N", 0.5, 0.8333, 0.1247], ["N", 0.5, 0.3333, 0.1247], ["N", 0.6667, 0.6667, 0.1247], ["N", 0.8333, 1.0, 0.1247], ["N", 0.6667, 0.1667, 0.1247], ["N", 0.8333, 0.5, 0.1247], ["N", 0.0, 0.8333, 0.1247], ["N", 1.0, 0.3333, 0.1247], ["Ga", 0.1667, 0.6667, 0.1666], ["Ga", 0.3333, 1.0, 0.1666], ["Ga", 0.1667, 0.1667, 0.1666], ["Ga", 0.3333, 0.5, 0.1666], ["Ga", 0.5, 0.8333, 0.1666], ["Ga", 0.5, 0.3333, 0.1666], ["Ga", 0.6667, 0.6667, 0.1666], ["Ga", 0.8333, 1.0, 0.1666], ["Ga", 0.6667, 0.1667, 0.1666], ["Ga", 0.8333, 0.5, 0.1666], ["Ga", 0.0, 0.8333, 0.1666], ["Ga", 1.0, 0.3333, 0.1666], ["N", 0.0, 0.5, 0.1803], ["N", 0.1667, 0.8333, 0.1803], ["N", 0.0, 0.0, 0.1803], ["N", 0.1667, 0.3333, 0.1803], ["N", 0.3333, 0.6667, 0.1803], ["N", 0.3333, 0.1667, 0.1803], ["N", 0.5, 0.5, 0.1803], ["N", 0.6667, 0.8333, 0.1803], ["N", 0.5, 0.0, 0.1803], ["N", 0.6667, 0.3333, 0.1803], ["N", 0.8333, 0.6667, 0.1803], ["N", 0.8333, 0.1667, 0.1803], ["Ga", 0.0, 0.5, 0.2221], ["Ga", 0.1667, 0.8333, 0.2221], ["Ga", 0.0, 0.0, 0.2221], ["Ga", 0.1667, 0.3333, 0.2221], ["Ga", 0.3333, 0.6667, 0.2221], ["Ga", 0.3333, 0.1667, 0.2221], ["Ga", 0.5, 0.5, 0.2221], ["Ga", 0.6667, 0.8333, 0.2221], ["Ga", 0.5, 0.0, 0.2221], ["Ga", 0.6667, 0.3333, 0.2221], ["Ga", 0.8333, 0.6667, 0.2221], ["Ga", 0.8333, 0.1667, 0.2221], ["N", 0.1667, 0.6667, 0.2358], ["N", 0.3333, 1.0, 0.2358], ["N", 0.1667, 0.1667, 0.2358], ["N", 0.3333, 0.5, 0.2358], ["N", 0.5, 0.8333, 0.2358], ["N", 0.5, 0.3333, 0.2358], ["N", 0.6667, 0.6667, 0.2358], ["N", 0.8333, 1.0, 0.2358], ["N", 0.6667, 0.1667, 0.2358], ["N", 0.8333, 0.5, 0.2358], ["N", 0.0, 0.8333, 0.2358], ["N", 1.0, 0.3333, 0.2358], ["H", 0.3333, 1.0, 0.2576], ["H", 0.1667, 0.1667, 0.2576], ["H", 0.3333, 0.5, 0.2576], ["H", 0.5, 0.8333, 0.2576], ["H", 0.6667, 0.6667, 0.2576], ["H", 0.6667, 0.1667, 0.2576], ["H", 0.8333, 0.5, 0.2576], ["H", 0.0, 0.8333, 0.2576], ["H", 1.0, 0.3333, 0.2576], ["O", 0.3051, 0.6632, 0.6383], ["O", 0.7733, 0.5309, 0.8969], ["O", 0.4513, 0.2933, 0.689], ["Ta", 0.1637, 0.5078, 0.6619], ["N", 0.4936, 0.2876, 0.8704], ["N", 0.1461, 0.9804, 0.7377], ["Zn", 0.6478, 0.6679, 0.6569], ["Ta", 0.6213, 0.6571, 0.9383], ["N", 0.1767, 0.2077, 0.6906], ["Ta", 0.3445, 0.3554, 0.6641], ["Zn", 0.9793, 0.9727, 0.7193], ["N", 0.1343, 0.8025, 0.9589], ["Ta", 0.8312, 0.0171, 0.9403], ["Ta", 0.1259, 0.333, 0.7262], ["N", 0.3455, 0.7071, 0.9598], ["O", 0.5375, 0.5872, 0.8554], ["O", 0.3053, 0.1558, 0.9628], ["Ta", 0.5097, 0.1834, 0.9019], ["Zn", 0.5359, 0.0543, 0.7321], ["Ta", 0.9061, 0.7094, 0.9188], ["N", 0.051, 0.0213, 0.6353], ["O", 0.7146, 0.6226, 0.6895], ["O", 0.0042, 0.7006, 0.7487], ["Ta", 0.6016, 0.4798, 0.8751], ["O", 0.0671, 0.1908, 0.8589], ["Ta", 0.1197, 0.1042, 0.8904], ["O", 0.4487, 0.9827, 0.9037], ["N", 0.7159, 0.3861, 0.7846], ["O", 0.6628, 0.8287, 0.639], ["O", 0.5223, 0.6214, 0.7936], ["O", 0.6474, 0.3007, 0.6407], ["Zn", 0.6788, 0.0864, 0.868], ["O", 0.6552, 0.5582, 0.7459], ["Ta", 0.1096, 0.2503, 0.8216], ["O", 0.6078, 0.1377, 0.6939], ["O", 0.7916, 0.4448, 0.7231], ["O", 0.1636, 0.0261, 0.8573], ["O", 0.7206, 0.9071, 0.7746], ["O", 0.9405, 0.1185, 0.7295], ["O", 0.9247, 0.9532, 0.6807], ["O", 0.8579, 0.1369, 0.6421], ["O", 0.9657, 0.9872, 0.9615], ["O", 0.3323, 0.6726, 0.8489], ["O", 0.0397, 0.8995, 0.9084], ["O", 0.0443, 0.4988, 0.9627], ["Zn", 0.8669, 0.4214, 0.8926], ["Zn", 0.839, 0.3473, 0.7496], ["Ta", 0.1638, 0.6614, 0.9424], ["N", 0.6968, 0.1319, 0.7622], ["O", 0.2467, 0.2001, 0.8128], ["O", 0.2311, 0.3439, 0.9607], ["Zn", 0.5963, 0.3666, 0.7479], ["O", 0.0531, 0.368, 0.6912], ["Ta", 0.0167, 0.1344, 0.6599], ["O", 0.7005, 0.1692, 0.83], ["N", 0.6578, 0.833, 0.9589], ["O", 0.3656, 0.8443, 0.7354], ["O", 0.5092, 0.7094, 0.9144], ["O", 0.009, 0.6108, 0.9134], ["O", 0.987, 0.0128, 0.7777], ["O", 0.229, 0.2913, 0.9055], ["Ta", 0.8644, 0.0941, 0.7674], ["Ta", 0.4882, 0.8614, 0.9337], ["O", 0.6782, 0.9803, 0.9151], ["O", 0.4411, 0.1205, 0.8003], ["Ta", 0.657, 0.7127, 0.7674], ["O", 0.157, 0.7356, 0.8587], ["N", 0.1965, 0.4449, 0.822], ["O", 0.5419, 0.7209, 0.7353], ["O", 0.0192, 0.4871, 0.639], ["Ta", 0.3126, 0.8581, 0.6646], ["O", 0.8446, 0.8022, 0.7394], ["Zn", 0.6253, 0.9593, 0.6579], ["O", 0.5083, 0.4816, 0.9117], ["Zn", 0.4014, 0.5642, 0.8256], ["N", 0.4777, 1.0, 0.6416], ["N", 0.1515, 0.824, 0.64], ["O", 0.4971, 0.4962, 0.639], ["Zn", 0.5948, 0.7567, 0.8765], ["N", 0.3106, 0.997, 0.6879], ["O", 0.3793, 0.9916, 0.8491], ["Ta", 0.5127, 0.1758, 0.6661], ["N", 0.1742, 0.3343, 0.6412], ["O", 0.5004, 0.4969, 0.9627], ["O", 0.2956, 0.7431, 0.9085], ["O", 0.2107, 0.6714, 0.6885], ["O", 0.0037, 0.4345, 0.8665], ["Ta", 0.6332, 0.1902, 0.7963], ["O", 0.5542, 0.892, 0.8622], ["Ta", 0.8256, 0.6302, 0.7188], ["Zn", 0.1942, 0.9783, 0.9415], ["O", 0.2924, 0.1163, 0.9106], ["O", 0.7362, 0.5152, 0.8421], ["O", 0.996, 0.7562, 0.6939], ["O", 0.702, 0.2328, 0.8939], ["O", 0.2446, 0.5272, 0.7331], ["O", 0.9519, 0.0772, 0.9078], ["O", 0.9352, 0.1874, 0.8033], ["Ta", 0.0067, 0.8529, 0.7716], ["O", 0.5107, 0.9974, 0.9611], ["O", 0.8454, 0.707, 0.6369], ["O", 0.3587, 0.2057, 0.6396], ["O", 0.5324, 0.2847, 0.9342], ["N", 0.8289, 0.7151, 0.7922], ["O", 0.4751, 0.8269, 0.6845], ["Ta", 0.2849, 0.1469, 0.7197], ["O", 0.2519, 0.2768, 0.7425], ["O", 0.7508, 0.7398, 0.9044], ["N", 0.8044, 0.6668, 0.9544], ["O", 0.003, 0.5706, 0.8121], ["O", 0.1484, 0.899, 0.8012], ["O", 0.9997, 0.3273, 0.7552], ["Ta", 0.3871, 0.7046, 0.7167], ["Ta", 0.353, 0.3175, 0.9367], ["Ta", 0.3523, 0.8333, 0.87], ["O", 0.3443, 0.511, 0.683], ["Ta", 0.8239, 0.5523, 0.8076], ["O", 0.8417, 0.1618, 0.9615], ["Zn", 0.1762, 0.824, 0.7232], ["Ta", 0.9993, 0.8403, 0.6571], ["O", 0.4541, 0.1832, 0.7398], ["Ta", 0.273, 0.0462, 0.8244], ["Ta", 0.1212, 0.5606, 0.8411]]}, "definitions": "The barrier for holes is the channel's valence edge less the insulator's, and that for electrons is the insulator's conduction edge less the channel's. By our own rule, the glass's valence edge passes over one filled level for every 20 anions, which in oxides usually puts it 0.2 to 0.7 eV under the highest, and with nitrogen can put it further. Its conduction edge passes over up to as many empty levels that are spread over fewer than ten atoms.", "run_times": ["r²SCAN and HSE06 on the channel's crystal (4 atoms): 11 s on 16 vCPUs (Intel Xeon).", "melt, quench and vibrations of the glass with PET-MAD, 6 runs (106 atoms): 2,419 to 3,362 s each on 4 vCPUs (AMD EPYC).", "r²SCAN relaxation of the glass in the DFT code, 6 runs (106 atoms): 447 to 1,446 s each on 16 vCPUs (Intel Xeon).", "levels of the glass in the DFT code, once with HSE06 and twice with dielectric-dependent PBE0, 6 runs (106 atoms): 379 to 686 s each on 16 vCPUs (Intel Xeon).", "melt and quench of the insulator on the channel with PET-MAD, 10 runs (291 atoms): 920 to 1,784 s each on 16 vCPUs (AMD EPYC, Intel Xeon).", "r²SCAN relaxation of the stack in the DFT code, 10 runs (381 atoms): 364 to 1,590 s each on 16 vCPUs (Intel Xeon)."]}